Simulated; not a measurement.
{"material": "amorphous Al₆₂B₃₂Mg₆ oxide", "nominal_atomic_percent": {"Al": 25.1, "B": 12.96, "Mg": 2.43, "O": 59.51}, "how_its_cells_were_made": "The learned potential PET-MAD-S 1.6 cooled 6 melts of about 100 atoms (starting temperature 3300 to 3600 K) at 90 to 99 K/ps, with its pressure corrected to DFT's, to 45% of their starting temperature, and then to 300 K in a few ps. VASP, in r²SCAN+rVV10 without spin, then relaxed each glass's atoms and volume at 0 K. Springs kept the hot anions from pairing. So fast a quench leaves more disorder than a real glass has, and the composition may really crystallise or unmix.", "cell": "Number 2 of 6. One cell's values scatter about the glass's.", "atoms_in_the_cell": {"Al": 25, "B": 13, "Mg": 3, "O": 60}, "structure": {"method": "A learned potential's quench, last relaxed in r²SCAN+rVV10 by our DFT code.", "cubic_cell_side_angstrom": 10.269, "positions_angstrom": {"Al": [[4.76, 9.21, 4.51], [0.13, 0.52, 5.06], [1.94, 0.54, 9.08], [1.56, 8.71, 0.56], [4.33, 4.26, 4.82], [3.06, 7.91, 2.6], [5.85, 8.09, 1.49], [7.4, 5.3, 5.68], [9.13, 4.1, 1.83], [3.6, 0.6, 1.97], [0.19, 0.87, 1.7], [5.65, 2.73, 6.41], [7.29, 0.38, 6.16], [3.08, 1.11, 5.08], [1.14, 7.6, 8.15], [3.16, 2.89, 8.37], [4.71, 5.05, 8.75], [0.55, 2.83, 3.73], [7.83, 1.13, 10.06], [3.75, 6.85, 6.32], [3.87, 4.83, 1.7], [6.83, 7.98, 5.57], [6.89, 4.85, 0.63], [3.98, 8.2, 8.88], [10.18, 8.47, 3.4]], "B": [[1.66, 4.75, 8.45], [9.5, 4.8, 9.38], [5.5, 2.64, 0.67], [9.23, 8.74, 6.46], [2.25, 8.77, 5.54], [7.52, 5.73, 8.23], [8.09, 9.58, 1.81], [4.59, 0.38, 7.3], [2.31, 2.6, 0.96], [9.7, 1.15, 7.86], [8.4, 2.81, 5.23], [5.91, 9.39, 9.2], [0.3, 5.67, 3.53]], "Mg": [[1.4, 4.82, 6.02], [1.38, 5.76, 0.78], [6.39, 5.76, 3.13]], "O": [[2.09, 1.6, 1.9], [2.9, 8.26, 4.42], [4.87, 8.07, 2.97], [7.36, 6.62, 4.55], [0.76, 0.94, 7.91], [6.5, 9.64, 4.85], [4.66, 1.74, 1.16], [6.35, 6.42, 1.3], [6.75, 9.55, 1.67], [8.63, 4.1, 5.58], [10.03, 8.3, 7.42], [3.91, 0.37, 3.65], [1.28, 8.09, 2.23], [7.23, 2.16, 5.55], [2.38, 7.96, 6.66], [1.55, 1.97, 4.82], [0.87, 0.04, 0.26], [10.11, 2.67, 2.08], [4.68, 4.72, 3.21], [5.0, 9.44, 8.11], [6.99, 10.08, 9.32], [8.68, 4.49, 0.17], [9.13, 0.79, 6.61], [10.21, 5.44, 2.2], [8.94, 1.68, 8.86], [7.48, 4.32, 2.31], [9.58, 9.06, 5.14], [5.35, 8.4, 10.04], [4.15, 2.59, 5.37], [0.2, 6.81, 4.18], [1.69, 9.99, 5.55], [0.27, 0.08, 3.28], [8.86, 5.41, 8.33], [7.84, 8.89, 6.74], [6.76, 2.48, 0.21], [2.99, 4.7, 9.2], [5.1, 7.72, 5.66], [3.52, 1.12, 8.05], [2.44, 9.0, 9.02], [6.54, 5.32, 9.13], [7.15, 6.32, 7.09], [4.1, 10.21, 6.04], [8.78, 8.57, 2.34], [8.7, 0.49, 1.24], [2.42, 3.88, 1.42], [4.26, 6.67, 8.08], [0.79, 4.52, 4.17], [5.85, 1.1, 7.13], [9.35, 2.13, 4.52], [1.76, 3.61, 7.54], [0.97, 7.31, 9.92], [1.4, 5.91, 7.67], [3.22, 9.28, 1.3], [5.91, 4.39, 5.63], [0.56, 4.58, 9.51], [2.38, 2.19, 9.91], [3.17, 6.42, 1.54], [3.25, 5.37, 5.59], [4.82, 3.51, 7.89], [5.12, 4.07, 0.57]]}}, "density": {"method": "The volume that VASP's r²SCAN+rVV10 gave after the learned potential's quench.", "known_error": "It was 4% from the measured density (root mean square) in 45 oxide glasses and dense films.", "g_per_cm3": 2.83}, "thermal_conductivity": {"method": "Calculated by the harmonic theory of Allen and Feldman, in r²SCAN+rVV10 without spin, by our plane-wave PAW DFT code. That relaxed the cell's atoms again at its volume, to 0.003 eV/Å, and found its force constants by perturbation theory, at 500 eV and Γ. They were interpolated to 4×4×4 wavevectors, with the long-ranged forces of the Born charges. A mode's diffusivity sums its couplings to the others by the heat flux, and we gave that sum's delta function a Gaussian's standard deviation of 1.6 meV, which is four spacings of the lower half of the modes. The modes have Bose–Einstein statistics, and the structure is frozen at every temperature. Anharmonicity, the long free paths of sound waves, any electrons' heat and a film's interfaces are left out.", "known_error": "It usually reads low, and it failed its check on films. For about 55 bulk oxide glasses at room temperature, it gave a median 0.8 of the measured value, and 0.65 to 1.1 for eight in ten. About a quarter of those were measured as diffusivities, which we multiplied by our own heat capacities. For 19 oxide and nitride films the median was 0.8 too, but that range was 0.5 to 1.6, and it predicted the changes between one laboratory's films no better than assuming none. In–Zn and In–Ga–Zn oxides read 0.45 to 0.75, and no oxide of Hf or Zr could be checked. Other temperatures are nearly unchecked, and the cold values can be much lower still, as Si₃N₄'s was at 100 K.", "at_300_k_w_per_m_k": 1.18, "along_x_y_and_z_at_300_k_w_per_m_k": [1.15, 1.27, 1.13], "by_temperature_w_per_m_k": {"100 K": 0.497, "150 K": 0.753, "200 K": 0.944, "250 K": 1.08, "300 K": 1.18, "400 K": 1.32, "500 K": 1.4, "600 K": 1.44}}, "dielectric_response": {"method": "Perturbation theory in r²SCAN+rVV10 by our DFT code, on a shifted 2×2×2 mesh, with the ions' part from the harmonic modes at Γ. One soft mode can dominate that part in a cell.", "known_error": "These weren't themselves checked against measurements. In 356 oxide cells both constants were a median 2% above those of a method in VASP, whose static constant erred by about 25% against measured oxides. That one was 1.6 to 1.8 times too high for five of nine films with much La or Zr, and only 0.4 to 0.6 of the four highest measured constants, those of Nb₂O₅, SrTa₂O₆, LaLuO₃ and a bismuth borate.", "electronic_dielectric_constant": 2.65, "static_dielectric_constant": 7.62, "mean_born_charges_e": {"Al": 2.79, "B": 2.23, "Mg": 2.03, "O": -1.75}}, "run_times": ["r²SCAN+rVV10 relaxation, perturbation theory with a field and Allen–Feldman sums in our DFT code (101 atoms): 366 s on 16 vCPUs (AMD EPYC)."]}